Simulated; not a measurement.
{"formula": "TaAgAl2", "space_group": "P4/mmm", "property": "electric field gradients and quadrupole couplings", "method": {"name": "r²SCAN", "program": "dft", "known_error": "In our tests on 74 crystals, 83 quadrupole couplings of various elements lay typically 10% from the measured ones, and within 25% four times in five, though small ones can be far off."}, "notes": ["The gradients are for atoms at rest. Vzz is the tensor's principal value of largest size. A coupling is the size of eQVzz/h, for the isotope's tabulated quadrupole moment Q (Stone, IAEA, INDC(NDS)-0833, 2021).", "Spin–orbit coupling is left out, which can move the gradients at and beside Ta. In our tests it moved some heavy elements' by next to nothing, and Bi's in Bi₂Se₃ by over half."], "caution": "Some of these results are doubtful; see the notes after them.", "values": {"sites": {"Ta": {"Vzz_1e21_V_per_m2": 18.8, "asymmetry": 0.0, "isotope": "181Ta", "quadrupole_coupling_size_MHz": 1444, "highest_NQR_line_MHz": 309}, "Ag": {"Vzz_1e21_V_per_m2": 2.13, "asymmetry": 0.0}, "Al": {"Vzz_1e21_V_per_m2": -0.23, "asymmetry": 0.0, "Vzz_axis": "along c", "isotope": "27Al", "quadrupole_coupling_size_MHz": 0.813, "highest_NQR_line_MHz": 0.244}}}, "structure": {"cell": {"a": 2.843, "c": 8.101}, "sites": [["Ta", "1a", 0, 0, 0], ["Ag", "1b", 0, 0, 0.5], ["Al", "2h", 0.5, 0.5, 0.2497]], "relaxed_in": "r²SCAN", "starting_structure": "a calculated one from the Alexandria database"}, "ground_state": {"method": "r²SCAN", "program": "dft", "energy_above_hull_meV_per_atom": 107, "magnetic_order": "none"}, "notes_on_the_results": {"notes": ["By Löwdin's projections, Al's p orbital along the axis of Vzz holds 0.89 electrons, and the two across it 0.78 each on average. These counts move charge from anions to cations, so they compare only between sites with like neighbours, and to about 0.03 electron. In our tests an imbalance of under 0.2 electron followed the gradient poorly.", "At Ta and Ag, a coarser mesh of k-points may change the gradient by up to a quarter, or by 0.04 × 10²¹ V/m² where it is small."]}, "run_times": {"this_property": ["r²SCAN single point with electric field gradients (4 atoms, 15,138 k-points): 7 s on 16 vCPUs (Intel Xeon).", "r²SCAN single point with electric field gradients (4 atoms, 5,600 k-points): 30 s on 4 vCPUs (Intel Xeon).", "r²SCAN single point (4 atoms, 3,240 k-points): 27 s on 4 vCPUs (Intel Xeon).", "Together these used 5.7 vCPU-minutes."]}}